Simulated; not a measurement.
{"formula": "Ba5Sb8S17", "space_group": "C2/c", "property": "band gap", "method": {"name": "HSE06, without phonons or spin–orbit coupling, but for the values that name the coupling", "program": "dft", "known_error": "In our tests on 150 semiconductors to which it gave 1 to 4 eV, HSE06 missed the measured gap by 0.3 eV on average, and was up to about 1 eV too narrow in ionic ones."}, "notes": ["HSE06's band edges were sought on its k-mesh, at points where the ground state's bands lie at or near their edges, and where its own levels pointed to a narrower gap. So a place that symmetry doesn't fix is usually taken from those bands, and is only rough.", "The change that spin–orbit coupling makes to the gap is from HSE06 made self-consistent with it.", "In our tests on 16 gaps under 4 eV, HSE06 with the coupling was 0.2 eV narrower than measured on average, and it can be 1 eV narrower in an ionic crystal.", "Coordinates of k are in the reciprocal axes of the conventional cell."], "values": {"band_gap_eV": 2.35, "gap_type": "indirect", "valence_top_at": "near k = (0, 0.74, 0)", "conduction_bottom_at": "zone-boundary point k = (0.5, 0.5, 0)", "least_direct_gap_eV": 2.41, "least_direct_gap_at": "zone-boundary point k = (1, 0, 0)", "band_gap_with_spin_orbit_eV": 2.29, "least_direct_gap_with_spin_orbit_eV": 2.34}, "structure": {"cell": {"a": 14.022, "b": 12.102, "c": 20.166, "beta": 104.75}, "sites": [["Ba", "4e", 0, 0.2088, 0.25], ["Ba", "8f", 0.2241, 0.3669, 0.8093], ["Ba", "8f", 0.2238, 0.0778, 0.935], ["Sb", "8f", 0.0104, 0.4689, 0.9058], ["Sb", "8f", 0.019, 0.1906, 0.0364], ["Sb", "8f", 0.0503, 0.1266, 0.672], ["Sb", "8f", 0.2253, 0.3184, 0.4162], ["S", "4e", 0, 0.73, 0.25], ["S", "8f", 0.0985, 0.4145, 0.5019], ["S", "8f", 0.1133, 0.421, 0.3258], ["S", "8f", 0.1131, 0.3051, 0.1307], ["S", "8f", 0.1177, 0.1491, 0.4003], ["S", "8f", 0.1227, 0.0224, 0.0648], ["S", "8f", 0.1302, 0.3132, 0.9366], ["S", "8f", 0.1446, 0.0162, 0.7649], ["S", "8f", 0.1745, 0.2679, 0.6586]], "relaxed_in": "r²SCAN+rVV10", "starting_structure": "a calculated one from the Open Quantum Materials Database"}, "ground_state": {"method": "r²SCAN+rVV10", "program": "dft", "energy_above_hull_meV_per_atom": 30, "band_gap_eV": 1.9, "band_gap_with_spin_orbit_eV": 1.85, "magnetic_order": "none"}, "notes_on_the_results": {"notes": ["At their nearest, the two edges' k-points lie 0.26 Å⁻¹ apart."]}, "run_times": {"this_property": ["HSE06 single point with band energies, 2 runs (60 atoms, 4 k-points, bands at 2 k-points): 61 to 85 s each on 32 vCPUs (Intel Xeon).", "HSE06+SOC single point with band energies (60 atoms, 4 k-points, bands at 2 k-points): 14 min on 32 vCPUs (Intel Xeon).", "Together these used 8.5 vCPU-hours."]}}